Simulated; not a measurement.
{"formula": "Au6ZnSn", "space_group": "C2/m", "property": "Mössbauer parameters", "of": {"nucleus": "197Au"}, "method": {"name": "r²SCAN", "program": "dft", "known_error": "Those of linear gold(I) were 11 to 38% too small, and those of square-planar gold(III) up to 1.9 mm/s off, most of all where the measured one is near zero."}, "notes": ["Spin–orbit coupling is left out, which can move the gradients at and beside Au and Sn. In our tests it moved some heavy elements' by next to nothing, and Bi's in Bi₂Se₃ by over half.", "Where the asymmetry is near 1, the signs and Vzz's axis say little."], "values": {"sites": {"Au1": {"isomer_shift_mm_per_s": null, "quadrupole_splitting_mm_per_s": -0.97, "Vzz_1e21_V_per_m2": -8.58, "asymmetry": 0.62, "Vzz_axis": "at 48° to its shortest bond (to Zn)"}, "Au2": {"isomer_shift_mm_per_s": null, "quadrupole_splitting_mm_per_s": 1.5, "Vzz_1e21_V_per_m2": 12.6, "asymmetry": 0.88, "Vzz_axis": "at 72° to its shortest bond (to Zn)"}}}, "structure": {"cell": {"a": 7.378, "b": 7.099, "c": 6.59, "beta": 121.7}, "sites": [["Au", "4i", 0.2782, 0, 0.4737], ["Au", "8j", 0.1053, 0.2183, 0.7517], ["Zn", "2a", 0, 0, 0], ["Sn", "2b", 0, 0.5, 0]], "relaxed_in": "r²SCAN", "starting_structure": "a calculated one from the Alexandria database"}, "ground_state": {"method": "r²SCAN", "program": "dft", "energy_above_hull_meV_per_atom": 62, "magnetic_order": "none"}, "notes_on_the_results": {"notes": ["The parameters are for atoms at rest. Velocities are for the γ ray of 77.3 keV. The splitting has the sign of eQVzz, for the ground level's tabulated quadrupole moment Q of +547 mb (Stone, IAEA, INDC(NDS)-0833, 2021). A site's number counts its element's sites in the structure's order.", "At Au1 the isomer shift comes out as +0.09 mm/s.", "At Au2 the isomer shift comes out as +1.17 mm/s.", "By Löwdin's projections in the DFT code, Au1's d orbitals hold 9.77 electrons, and dxy + dx²−y² − (dxz + dyz)/2 − dz² is +0.01, with z along the axis of Vzz; Au2's d orbitals hold 9.74 electrons, and dxy + dx²−y² − (dxz + dyz)/2 − dz² is +0.01, with z along the axis of Vzz. These counts move charge from anions to cations, so they compare only between sites with like neighbours, and to about 0.03 electron. A positive imbalance makes Vzz more positive, but uneven p orbitals, which aren't counted, often outweigh it.", "The isomer shift is against a source in Pt, from the density at the nucleus by a straight line that is fitted to the measured shifts of 12 sites. It misses those by nearly a fifth of their range, so the shift isn't given as a value."]}, "run_times": {"this_property": ["r²SCAN single point with electric field gradients (8 atoms, 2,873 k-points): 64 s on 16 vCPUs (Intel Xeon).", "r²SCAN single point with electric field gradients on a coarser k-mesh as a check (8 atoms, 1,350 k-points): 74 s on 4 vCPUs (Intel Xeon).", "r²SCAN single point (8 atoms, 600 k-points): 19 s on 16 vCPUs (AMD EPYC).", "Together these used 27 vCPU-minutes."]}}